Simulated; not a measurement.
{"series": "added X (1.3 per nm², or 1/12 for each (1×1) cell of the unreconstructed face), on bare Ir(111)", "what_changes": "the halogen X", "about": "These values are gathered from the members' own records, and the series may have further members that aren't given here. A pair of members is compared in the methods that have both. The methods disagree on it if two put it in opposite orders, each by more than any stated margin, and it's otherwise too close to tell if one is within that margin. Signs are counted likewise. A percentage is null where the mean size is within the margin. Agreement between methods doesn't show that they're right.", "quantities": [{"quantity": "the mean energy of 1/2 X₂(g) → X(surface), in eV", "methods_and_checks": ["r²SCAN+rVV10, on the lowest structures that a search on learned potentials and DFT's relaxations found. A mean or a change counts from the starting surface. RPBE and rev-vdW-DF2 are single points on the r²SCAN+rVV10 structures and lattice, and of those only rev-vdW-DF2 has dispersion. The cell keeps the untreated lattice, so a modified layer can be strained. Energies have no zero-point, thermal or spin–orbit terms, and none is a barrier. Against measurements, r²SCAN+rVV10 overbound atoms on metals by a mean 12% of their bonds (28% for halogens), where RPBE erred by 5%, and its shifts of levels were off by 38%. Both missed our marks."], "members": [{"member": "F", "note": "The added atoms lie on the surface, and break none of its back bonds.", "r²SCAN+rVV10": -2.65, "RPBE": -2.19, "rev-vdW-DF2": -2.45}, {"member": "Cl", "note": "The added atoms lie on the surface, and break none of its back bonds.", "r²SCAN+rVV10": -2.07, "RPBE": -1.25, "rev-vdW-DF2": -1.78}, {"member": "Br", "note": "The added atoms lie on the surface, and break none of its back bonds.", "r²SCAN+rVV10": -2.11, "RPBE": -1.24, "rev-vdW-DF2": -1.81}, {"member": "I", "note": "The added atoms lie on the surface, and break none of its back bonds.", "r²SCAN+rVV10": -2.29, "RPBE": -1.34, "rev-vdW-DF2": -1.98}], "agreement": {"margin": 0.03, "all methods": {"on_each_member's_sign": {"agree": 4, "disagree": 0}, "on_each_pair's_order": {"agree": 5, "disagree": 0, "too_close_to_tell": 1}}, "RPBE against r²SCAN+rVV10": {"on_each_member's_sign": {"agree": 4, "disagree": 0}, "on_each_pair's_order": {"agree": 5, "disagree": 0, "too_close_to_tell": 1}, "mean_difference": 0.775, "mean_absolute_difference_as_percent_of_the_mean_size": 34.0, "mean_absolute_difference_in_changes_between_members_as_percent_of_their_mean_size": 79.2}, "rev-vdW-DF2 against r²SCAN+rVV10": {"on_each_member's_sign": {"agree": 4, "disagree": 0}, "on_each_pair's_order": {"agree": 5, "disagree": 0, "too_close_to_tell": 1}, "mean_difference": 0.275, "mean_absolute_difference_as_percent_of_the_mean_size": 12.1, "mean_absolute_difference_in_changes_between_members_as_percent_of_their_mean_size": 17.7}}}, {"quantity": "the change of the work function, in eV", "methods_and_checks": ["r²SCAN+rVV10, on the lowest structures that a search on learned potentials and DFT's relaxations found. A mean or a change counts from the starting surface. RPBE and rev-vdW-DF2 are single points on the r²SCAN+rVV10 structures and lattice, and of those only rev-vdW-DF2 has dispersion. The cell keeps the untreated lattice, so a modified layer can be strained. Energies have no zero-point, thermal or spin–orbit terms, and none is a barrier. Against measurements, r²SCAN+rVV10 overbound atoms on metals by a mean 12% of their bonds (28% for halogens), where RPBE erred by 5%, and its shifts of levels were off by 38%. Both missed our marks."], "members": [{"member": "F", "r²SCAN+rVV10": 0.45, "RPBE": 0.43, "rev-vdW-DF2": 0.42}, {"member": "Cl", "r²SCAN+rVV10": -0.26, "RPBE": -0.26, "rev-vdW-DF2": -0.28}, {"member": "Br", "r²SCAN+rVV10": -0.44, "RPBE": -0.44, "rev-vdW-DF2": -0.47}, {"member": "I", "r²SCAN+rVV10": -0.74, "RPBE": -0.72, "rev-vdW-DF2": -0.77}], "agreement": {"margin": 0.03, "all methods": {"on_each_member's_sign": {"agree": 4, "disagree": 0}, "on_each_pair's_order": {"agree": 6, "disagree": 0}}, "RPBE against r²SCAN+rVV10": {"on_each_member's_sign": {"agree": 4, "disagree": 0}, "on_each_pair's_order": {"agree": 6, "disagree": 0}, "mean_difference": 0.0, "mean_absolute_difference_as_percent_of_the_mean_size": 2.1, "mean_absolute_difference_in_changes_between_members_as_percent_of_their_mean_size": 3.2}, "rev-vdW-DF2 against r²SCAN+rVV10": {"on_each_member's_sign": {"agree": 4, "disagree": 0}, "on_each_pair's_order": {"agree": 6, "disagree": 0}, "mean_difference": -0.0275, "mean_absolute_difference_as_percent_of_the_mean_size": 5.8, "mean_absolute_difference_in_changes_between_members_as_percent_of_their_mean_size": 0.8}}}, {"quantity": "the energy to take off Ir(g), in eV", "methods_and_checks": ["r²SCAN+rVV10. Each value is one local removal from the lowest structure that a search found, with ligands from within 5 Å. What stays behind was only relaxed, so a value is an upper bound, and can jump by several eV between members with the atom that was within reach and how well its hole heals. All the methods share those structures, so their agreement doesn't make such a jump a trend in etching. None has been checked against a measurement. RPBE and rev-vdW-DF2 are single points on the r²SCAN+rVV10 structures and lattice, and of those only rev-vdW-DF2 has dispersion. The cell keeps the untreated lattice, so a modified layer can be strained. Energies have no zero-point, thermal or spin–orbit terms, and none is a barrier."], "members": [{"member": "Cl", "note": "Bonds cut: 9 Ir–Ir and 1 Ir–Cl.", "r²SCAN+rVV10": 8.91, "RPBE": 7.5, "rev-vdW-DF2": 8.89}, {"member": "Br", "note": "Bonds cut: 9 Ir–Ir and 1 Ir–Br.", "r²SCAN+rVV10": 9.0, "RPBE": 7.6, "rev-vdW-DF2": 8.97}, {"member": "I", "note": "Bonds cut: 9 Ir–Ir and 1 Ir–I.", "r²SCAN+rVV10": 9.13, "RPBE": 7.73, "rev-vdW-DF2": 9.1}], "agreement": {"margin": 0.03, "all methods": {"on_each_member's_sign": {"agree": 3, "disagree": 0}, "on_each_pair's_order": {"agree": 3, "disagree": 0}}, "RPBE against r²SCAN+rVV10": {"on_each_member's_sign": {"agree": 3, "disagree": 0}, "on_each_pair's_order": {"agree": 3, "disagree": 0}, "mean_difference": -1.4, "mean_absolute_difference_as_percent_of_the_mean_size": 15.6, "mean_absolute_difference_in_changes_between_members_as_percent_of_their_mean_size": 4.5}, "rev-vdW-DF2 against r²SCAN+rVV10": {"on_each_member's_sign": {"agree": 3, "disagree": 0}, "on_each_pair's_order": {"agree": 3, "disagree": 0}, "mean_difference": -0.0267, "mean_absolute_difference_as_percent_of_the_mean_size": 0.3, "mean_absolute_difference_in_changes_between_members_as_percent_of_their_mean_size": 4.5}}}]}